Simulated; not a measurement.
{"formula": "C7H9AgF4O4S2", "space_group": "P-1", "property": "effective masses", "method": {"name": "r²SCAN+rVV10 without spin–orbit coupling or phonons, as the bare bands' conductivity masses, averaged over each edge's carriers at 300 K", "program": "The DFT code and BoltzTraP2 26.3.1"}, "notes": ["A carrier's mass is the harmonic mean over directions.", "The distance to the next band is the least at one k-point, among the states within 0.1 eV of the edge.", "A density-of-states mass gives the effective density of states at 300 K, and can lie under the conductivity mass where a band isn't parabolic.", "Values are capped at 50 mₑ. A heavier mass is only rough, and the interpolation's noise can make it far too light.", "Coordinates of k are in the reciprocal axes of the conventional cell.", "The remaining notes are on the crystal's structure and ground state.", "r²SCAN+rVV10 puts Cu's and Ag's filled d levels too high, so such a compound's gap is typically 0.6 to 1.1 eV too narrow, and can close."], "caution": "Some of these results are doubtful; see the notes after them.", "structure": {"cell": {"a": 6.565, "b": 8.11, "c": 10.845, "alpha": 88.03, "beta": 83.77, "gamma": 84.88}, "sites": [["Ag", "2i", 0.1863, 0.4655, 0.0636], ["H", "2i", 0.0152, 0.1515, 0.3966], ["H", "2i", 0.0438, 0.3682, 0.3722], ["H", "2i", 0.0716, 0.6933, 0.3255], ["H", "2i", 0.0935, 0.8772, 0.0471], ["H", "2i", 0.2594, 0.2205, 0.3408], ["H", "2i", 0.2659, 0.6048, 0.7482], ["H", "2i", 0.3036, 0.8196, 0.745], ["H", "2i", 0.302, 0.981, 0.9671], ["H", "2i", 0.3376, 0.865, 0.1064], ["C", "2i", 0.0939, 0.2442, 0.3394], ["C", "2i", 0.2231, 0.2593, 0.7887], ["C", "2i", 0.2324, 0.7197, 0.7983], ["C", "2i", 0.259, 0.8726, 0.0228], ["C", "2i", 0.3439, 0.1738, 0.6731], ["C", "2i", 0.358, 0.6445, 0.3486], ["C", "2i", 0.4667, 0.2935, 0.5864], ["O", "2i", 0.0561, 0.3407, 0.7689], ["O", "2i", 0.1811, 0.7221, 0.3831], ["O", "2i", 0.303, 0.2424, 0.8862], ["O", "2i", 0.3991, 0.539, 0.2707], ["S", "2i", 0.0431, 0.2275, 0.1802], ["S", "2i", 0.3502, 0.6866, 0.9402], ["F", "2i", 0.2132, 0.104, 0.6056], ["F", "2i", 0.3338, 0.4236, 0.5565], ["F", "2i", 0.4615, 0.7849, 0.5195], ["F", "2i", 0.482, 0.0504, 0.7083]], "relaxed_in": "r²SCAN+rVV10", "starting_structure": "a measured one from the Crystallography Open Database"}, "values": {"electron_mass_mₑ": 14, "electron_masses_by_direction_mₑ": {"at 4° from c": 6.8, "at 7° from b": 24, "at 8° from the normal to the bc plane": 46}, "electron_density_of_states_mass_mₑ": 9.7, "effective_density_of_conduction_states_at_300_K_per_cm3": 7.6e+20, "conduction_bottom_at": "near k = (0.37, 0, −0.42)", "distance_to_the_next_conduction_band_eV": 0.02, "hole_mass_mₑ": 4.3, "hole_masses_by_direction_mₑ": {"at 7° from the normal to the bc plane": 2.0, "at 2° from b": 4.7, "normal to the ab plane": "over 50"}, "hole_density_of_states_mass_mₑ": 4.9, "effective_density_of_valence_states_at_300_K_per_cm3": 2.7e+20, "valence_top_at": "zone-boundary point k = (0.5, 0.5, 0.5)", "distance_to_the_next_valence_band_eV": 0.29}, "ground_state": {"method": "r²SCAN+rVV10", "program": "dft", "energy_above_hull_meV_per_atom": 245, "magnetic_order": "none"}, "notes_on_the_results": {"notes": ["Holes, whose edge lies at the zone-boundary point k = (0.5, 0.5, 0.5): 2.04 mₑ at 7° from the normal to the bc plane, 4.71 at 2° from b and 2900 normal to the ab plane, with a harmonic mean of 4.26. Their density-of-states mass, with all bands and valleys, is 4.87 mₑ. At the edge's own wavevector, the next band lies 0.43 eV lower. Among the states within 0.1 eV of the edge, that vertical distance falls to about 0.29 eV.", "HSE06 puts the conduction bottom at zone-boundary point k = (0.5, 0, 0.5), so the electrons' masses may differ from these.", "The remaining notes are on the crystal's structure and ground state.", "Its volume ends 5% smaller than in the measured structure from which it began. The calculation leaves out thermal and zero-point expansion."], "on_the_method": {"known_error": "We have no test on crystals of molecules or on bands as narrow as its electrons' and holes', whose masses depend strongly on the functional, and whose real carriers often hop as small polarons."}}, "run_times": {"this_property": ["r²SCAN+rVV10 single point with band energies, 6 runs (54 atoms, 18 k-points): from 8 s (bands at 1 k-point) to 68 s (bands at 320 k-points) on 16 vCPUs (AMD EPYC), summing to 3.7 min.", "BoltzTraP2, band interpolation and Boltzmann transport (54 atoms, 6 bands, 313 irreducible k-points): 5 s on 4 vCPUs (AMD EPYC).", "Together these used 60 vCPU-minutes."]}}